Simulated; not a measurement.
{"formula": "C10H12FNO3", "space_group": "P2_1", "property": "spin–orbit splittings at the band edges", "method": {"name": "r²SCAN with spin–orbit coupling", "program": "dft", "known_error": "In our tests on 11 semiconductors with no atom heavier than tellurium, r²SCAN's split-off energies were typically 5% under the measured ones (in Carrier and Wei, arXiv:cond-mat/0403409), while its gaps are usually too narrow, and its spin splittings have had only one test against measurement (Sakano et al., arXiv:1205.3005)."}, "notes": ["The bands, and so the gap, were made self-consistent with spin–orbit coupling, with no atom moved.", "Coordinates of k are in the reciprocal axes of the conventional cell.", "The remaining notes are on the crystal's structure and ground state.", "In a crystal of molecules, the gap in r²SCAN+rVV10 was typically 35 to 45% narrower than by G₀W₀ in our tests."], "structure": {"cell": {"a": 5.863, "b": 5.263, "c": 15.525, "beta": 91.91}, "sites": [["C", "2a", 0.0157, 0, 0.2832], ["C", "2a", 0.0595, 0.5064, 0.8781], ["C", "2a", 0.1, 0.3979, 0.7982], ["C", "2a", 0.1683, 0.4118, 0.9523], ["C", "2a", 0.2343, 0.8519, 0.3047], ["C", "2a", 0.2479, 0.1912, 0.7929], ["C", "2a", 0.3185, 0.2077, 0.948], ["C", "2a", 0.3444, 0.9113, 0.3931], ["C", "2a", 0.3544, 0.1029, 0.8678], ["C", "2a", 0.3778, 0.1953, 0.4091], ["H", "2a", 0.0604, 0.2005, 0.2726], ["H", "2a", 0.0544, 0.1683, 0.1181], ["H", "2a", 0.0375, 0.8498, 0.4515], ["H", "2a", 0.1387, 0.5001, 1.014], ["H", "2a", 0.2, 0.6473, 0.3017], ["H", "2a", 0.2249, 0.6027, 0.4634], ["H", "2a", 0.2546, 0.6041, 0.6514], ["H", "2a", 0.2591, 0.8714, 0.5216], ["H", "2a", 0.2856, 0.1045, 0.7316], ["H", "2a", 0.3582, 0.8925, 0.2556], ["H", "2a", 0.4074, 0.1335, 1.0048], ["H", "2a", 0.5106, 0.8183, 0.3975], ["O", "2a", 0.1282, 0.48, 0.6454], ["O", "2a", 0.2528, 0.2969, 0.4637], ["O", "2a", 0.4692, 0.8059, 0.6317], ["N", "2a", 0.2059, 0.8024, 0.4626], ["F", "2a", 0.4964, 0.4078, 0.1381]], "relaxed_in": "r²SCAN+rVV10", "starting_structure": "a measured one from the Crystallography Open Database"}, "values": {"r²SCAN_gap_without_the_coupling_eV": 4.22, "r²SCAN_gap_with_the_coupling_eV": 4.22, "valence_top_at": "near k = (0.5, 0.46, −0.08)", "conduction_bottom_at": "Γ", "valence_spin_splitting_meV": 0, "conduction_spin_splitting_meV": 0, "conduction_spin_splitting_coefficient_α_eV_Å": "under 0.05"}, "ground_state": {"method": "r²SCAN+rVV10", "program": "dft", "energy_above_hull_meV_per_atom": 193, "magnetic_order": "none"}, "notes_on_the_results": {"notes": ["Without the coupling, neither edge is a threefold level that lies clear of the other bands, so no split-off energy is given.", "Spins at the valence edge: the band's two branches lie within 1 meV of each other. The edge lies 0.060 Å⁻¹ from the zone-boundary point k = (0.5, 0.5, 0), where time reversal makes them meet, and 1.8 meV higher than the band there. That is more than the splitting, so the edge has been moved by something else, and no linear coefficient describes it.", "Spins at the conduction edge: the band's two branches lie within 1 meV of each other. Near Γ they have no splitting that is linear in k, or one with a coefficient under 0.05 eV Å."]}, "run_times": {"this_property": ["r²SCAN single point (54 atoms, 18 k-points): 27 s on 4 vCPUs (AMD EPYC).", "r²SCAN single point (54 atoms, 80 k-points): 16 s on 16 vCPUs (AMD EPYC).", "r²SCAN single point with band energies, 2 runs (54 atoms, 18 k-points): 15 s (bands at 26 k-points) and 20 s (bands at 55 k-points) on 16 vCPUs (AMD EPYC).", "r²SCAN+SOC single point with band energies (54 atoms, 18 k-points, with a search for the band edges over many further k-points): 2.0 min on 16 vCPUs (AMD EPYC).", "Together these used 47 vCPU-minutes."]}}